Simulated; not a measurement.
{"material": "monolayer BiOI on VTe₂", "family": "contacts to monolayer semiconductors", "design": {"channel": "BiOI", "contact": "VTe2", "face": null}, "system": "monolayer BiOI on VTe₂", "channel": "BiOI", "contact": "VTe₂", "contact_structure": "1T", "contact_face": "(0001)", "method": "One unstrained sheet on a slab of the contact, relaxed in r²SCAN+rVV10 by our DFT code, with 0.1 eV of Gaussian smearing, from a structure that the learned potential PET-MAD had chosen and relaxed. The Fermi level and the electrostatic potential are from r²SCAN+rVV10 single points in our DFT code. The work of separation is from r²SCAN+rVV10 single points on the whole and its two parts, in our DFT code. The free sheet's HSE06 band edges, from our DFT code, with spin–orbit shifts from HSE06 runs with and without the coupling in our DFT code, are placed by the electrostatic potential at the sheet's innermost atoms. The values are the cells' weighted mean. The check against measurements used spin–orbit shifts from r²SCAN+rVV10 in VASP, and wasn't repeated with the shifts that are used here.", "check_against_measurements": {"summary": "Against published spectra of 18 monolayers on clean conductors (such as those of Bruix et al.), hole barriers were 0.20 eV off (root mean square, and 0.64 at worst), and the change from one channel to another 0.13 eV off, while three monolayer transistors' electron barriers (Xing et al. and Liu et al.) were 0.16 to 0.63 eV under the calculated ones. The change from one contact to another is much less sure: in those spectra it was 0.23 eV off, no better than predicting no change (0.20), and in devices, mostly of thicker flakes that were calculated as one sheet, it was 0.34 eV off against 0.42, a gain that rests on one laboratory's series, with only 5 of 14 large calculated changes measured at half their size or more. One more measured contact gave no result, as its relaxation didn't settle. A later comparison, with one spectrum each of MoSSe, WSSe, PtTe₂, phosphorene, arsenene and PbI₂ (such as that of Sakano et al.), was worse: their hole barriers were 0.38 eV off (0.73 for phosphorene), and a change of channel 0.41 eV, against 0.73 for predicting none. Beyond those, only the dichalcogenides of Mo and W, PtSe₂, InSe and GaSe were compared. The other properties, the metallic compounds and most of the other contacts weren't.", "properties": {"electron barrier": {"bar": "missed, with an error of 0.23 eV in a change of contact in spectra, against 0.20 for predicting no change, though it met the bar in devices and, over all the spectra, for a change of channel", "least_change_taken_as_resolved": "0.45 eV"}, "hole barrier": {"bar": "missed, with an error of 0.23 eV in a change of contact in spectra, against 0.20 for predicting no change, though it met the bar in devices and, over all the spectra, for a change of channel", "least_change_taken_as_resolved": "0.45 eV"}}, "failed": {"a barrier's change between two contacts, against spectra": "an error in a change of 0.23 eV, against a bar of 0.40 and 0.20 for predicting no change, though it beat that against devices"}}, "limits": "This is an ideal, clean and static contact to an undoped sheet, unlike a metal that is evaporated straight onto one. The free sheet's edges are moved rigidly, which leaves out the contact's screening of the gap and the mixing of their states. Barriers read from transistors can be far lower. Only pure Fe, Co and Ni have spin, and no charge density wave is looked for, though a contact's free top layer can relax into one. The sheet can shift one thin slab's work function by up to about 0.3 eV.", "definitions": "The electron barrier is the sheet's conduction edge less the Fermi level, and the hole barrier the Fermi level less its valence edge. The spacing is between the two facing planes of atoms. The work of separation parts the two without letting either relax.", "free_sheet": {"structure": "matlockite type", "lattice_A": [3.984, 3.984], "ionisation_energy_eV": 6.767, "electron_affinity_eV": 4.824}, "values": {"electron_barrier_eV": -0.087, "hole_barrier_eV": 2.03, "work_function_of_slab_underside_eV": 4.818, "vacuum_level_change_on_adding_sheet_eV": -0.051, "rigid_work_of_separation_J_per_m2": 0.23, "spacing_between_outer_planes_A": 3.776}, "cells": [{"contact_thickness": "2 layers", "contact_strains": [0.0336, -0.0278], "area_A2": 190.51, "weight": 1, "values": {"electron_barrier_eV": -0.087, "hole_barrier_eV": 2.03, "work_function_of_slab_underside_eV": 4.818, "vacuum_level_change_on_adding_sheet_eV": -0.051, "rigid_work_of_separation_J_per_m2": 0.23, "spacing_between_outer_planes_A": 3.776}, "largest_force_eV_per_A": 0.01, "structure_from_learned_potential": {"cell_A": [[3.984, 11.953, 0.0], [-15.938, 0.0, 0.0], [0.0, 0.0, 34.226]], "symbols": ["Bi", "I", "Bi", "O", "O", "I", "Bi", "I", "Bi", "O", "O", "I", "Bi", "I", "Bi", "O", "O", "I", "Bi", "I", "Bi", "O", "O", "I", "Bi", "I", "Bi", "O", "O", "I", "Bi", "I", "Bi", "O", "O", "I", "Bi", "I", "Bi", "O", "O", "I", "Bi", "I", "Bi", "O", "O", "I", "Bi", "I", "Bi", "O", "O", "I", "Bi", "I", "Bi", "O", "O", "I", "Bi", "I", "Bi", "O", "O", "I", "Bi", "I", "Bi", "O", "O", "I", "Te", "Te", "Te", "Te", "Te", "Te", "Te", "Te", "Te", "Te", "Te", "Te", "Te", "Te", "Te", "Te", "Te", "V", "V", "V", "V", "V", "V", "V", "V", "V", "V", "V", "V", "V", "V", "V", "V", "V", "Te", "Te", "Te", "Te", "Te", "Te", "Te", "Te", "Te", "Te", "Te", "Te", "Te", "Te", "Te", "Te", "Te", "Te", "Te", "Te", "Te", "Te", "Te", "Te", "Te", "Te", "Te", "Te", "Te", "Te", "Te", "Te", "Te", "Te", "V", "V", "V", "V", "V", "V", "V", "V", "V", "V", "V", "V", "V", "V", "V", "V", "V", "Te", "Te", "Te", "Te", "Te", "Te", "Te", "Te", "Te", "Te", "Te", "Te", "Te", "Te", "Te", "Te", "Te"], "positions_A": [[-15.38, 8.258, 25.347], [-13.394, 10.251, 27.217], [-13.39, 10.246, 22.907], [-15.38, 10.247, 24.111], [-13.387, 8.261, 24.117], [-15.374, 8.274, 21.007], [-15.381, 12.24, 25.346], [-13.393, 14.233, 27.214], [-13.391, 14.231, 22.905], [-15.381, 14.228, 24.111], [-13.388, 12.242, 24.114], [-15.384, 12.236, 20.997], [-15.382, 16.222, 25.346], [-13.392, 18.214, 27.213], [-13.392, 18.214, 22.904], [-15.383, 18.209, 24.114], [-13.389, 16.224, 24.113], [-15.392, 16.2, 21.003], [-11.396, 8.26, 25.356], [-9.409, 10.249, 27.225], [-9.405, 10.243, 22.916], [-11.395, 10.25, 24.124], [-9.404, 8.257, 24.128], [-11.366, 8.264, 21.029], [-11.396, 12.244, 25.352], [-9.41, 14.236, 27.223], [-9.404, 14.228, 22.914], [-11.395, 14.236, 24.12], [-9.403, 12.245, 24.125], [-11.37, 12.263, 21.032], [-11.396, 16.228, 25.35], [-9.41, 18.221, 27.22], [-9.405, 18.214, 22.911], [-11.395, 18.219, 24.115], [-9.402, 16.231, 24.122], [-11.38, 16.255, 21.022], [-7.412, 8.253, 25.359], [-5.421, 10.24, 27.222], [-5.429, 10.247, 22.912], [-7.413, 10.245, 24.128], [-5.424, 8.247, 24.121], [-7.422, 8.259, 21.014], [-7.412, 12.24, 25.36], [-5.422, 14.227, 27.224], [-5.427, 14.231, 22.915], [-7.413, 14.232, 24.129], [-5.424, 12.234, 24.125], [-7.406, 12.243, 21.012], [-7.412, 16.227, 25.359], [-5.423, 18.215, 27.226], [-5.424, 18.214, 22.917], [-7.412, 18.218, 24.128], [-5.423, 16.222, 24.128], [-7.39, 16.227, 21.021], [-3.428, 8.252, 25.348], [-1.437, 10.242, 27.214], [-1.44, 10.244, 22.903], [-3.43, 10.239, 24.118], [-1.436, 8.252, 24.112], [-3.445, 8.225, 21.016], [-3.428, 12.235, 25.351], [-1.436, 14.224, 27.216], [-1.442, 14.229, 22.906], [-3.43, 14.226, 24.123], [-1.437, 12.233, 24.114], [-3.451, 12.221, 21.026], [-3.428, 16.22, 25.356], [-1.436, 18.208, 27.219], [-1.444, 18.215, 22.909], [-3.429, 18.212, 24.127], [-1.439, 16.216, 24.117], [-3.45, 16.221, 21.024], [0.614, 10.456, 17.255], [0.37, 6.935, 17.253], [0.122, 3.42, 17.255], [-0.125, -0.089, 17.262], [-2.641, 9.061, 17.272], [-2.882, 5.546, 17.267], [-3.126, 2.025, 17.26], [-5.707, 11.157, 17.344], [-5.931, 7.643, 17.325], [-6.155, 4.129, 17.305], [-6.387, 0.618, 17.285], [-9.023, 9.76, 17.349], [-9.246, 6.241, 17.362], [-9.469, 2.721, 17.357], [-12.32, 8.354, 17.282], [-12.554, 4.84, 17.307], [-12.782, 1.324, 17.329], [-1.482, 10.712, 15.558], [-1.722, 7.195, 15.551], [-1.963, 3.679, 15.547], [-2.201, 0.16, 15.544], [-4.766, 9.31, 15.616], [-4.998, 5.794, 15.596], [-5.232, 2.277, 15.575], [-7.812, 11.405, 15.651], [-8.047, 7.893, 15.656], [-8.281, 4.381, 15.652], [-8.516, 0.868, 15.637], [-11.092, 9.993, 15.601], [-11.325, 6.479, 15.626], [-11.561, 2.966, 15.642], [1.549, 8.593, 15.548], [1.321, 5.073, 15.56], [-14.846, 1.556, 15.578], [-0.54, 8.849, 13.854], [-0.768, 5.329, 13.855], [-0.995, 1.809, 13.86], [2.762, 10.242, 13.868], [-3.836, 7.454, 13.889], [-4.066, 3.938, 13.874], [-4.296, 0.418, 13.86], [-6.875, 9.549, 13.943], [-7.116, 6.039, 13.936], [-7.354, 2.529, 13.923], [-3.604, 10.969, 13.905], [-10.13, 8.128, 13.93], [-10.371, 4.618, 13.942], [-10.616, 1.107, 13.946], [-13.404, 6.722, 13.882], [-13.636, 3.206, 13.897], [-9.889, 11.643, 13.913], [0.703, 10.547, 10.405], [0.469, 7.031, 10.405], [0.234, 3.516, 10.405], [0.0, 0.0, 10.405], [-2.578, 9.141, 10.405], [-2.813, 5.625, 10.405], [-3.047, 2.109, 10.405], [-5.625, 11.25, 10.405], [-5.86, 7.734, 10.405], [-6.094, 4.219, 10.405], [-6.328, 0.703, 10.405], [-8.906, 9.844, 10.405], [-9.141, 6.328, 10.405], [-9.375, 2.813, 10.405], [-12.188, 8.438, 10.405], [-12.422, 4.922, 10.405], [-12.656, 1.406, 10.405], [-1.406, 10.782, 8.707], [-1.641, 7.266, 8.707], [-1.875, 3.75, 8.707], [-2.109, 0.234, 8.707], [-4.688, 9.375, 8.707], [-4.922, 5.86, 8.707], [-5.156, 2.344, 8.707], [-7.734, 11.485, 8.707], [-7.969, 7.969, 8.707], [-8.203, 4.453, 8.707], [-8.438, 0.938, 8.707], [-11.016, 10.078, 8.707], [-11.25, 6.563, 8.707], [-11.485, 3.047, 8.707], [1.641, 8.672, 8.707], [1.406, 5.156, 8.707], [-14.766, 1.641, 8.707], [-0.469, 8.906, 7.0], [-0.703, 5.391, 7.0], [-0.938, 1.875, 7.0], [2.813, 10.313, 7.0], [-3.75, 7.5, 7.0], [-3.984, 3.984, 7.0], [-4.219, 0.469, 7.0], [-6.797, 9.61, 7.0], [-7.031, 6.094, 7.0], [-7.266, 2.578, 7.0], [-3.516, 11.016, 7.0], [-10.078, 8.203, 7.0], [-10.313, 4.688, 7.0], [-10.547, 1.172, 7.0], [-13.36, 6.797, 7.0], [-13.594, 3.281, 7.0], [-9.844, 11.719, 7.0]]}, "structure_after_dft": {"cell_A": [[3.984, 11.953, 0.0], [-15.938, 0.0, 0.0], [0.0, 0.0, 34.226]], "symbols": ["Bi", "I", "Bi", "O", "O", "I", "Bi", "I", "Bi", "O", "O", "I", "Bi", "I", "Bi", "O", "O", "I", "Bi", "I", "Bi", "O", "O", "I", "Bi", "I", "Bi", "O", "O", "I", "Bi", "I", "Bi", "O", "O", "I", "Bi", "I", "Bi", "O", "O", "I", "Bi", "I", "Bi", "O", "O", "I", "Bi", "I", "Bi", "O", "O", "I", "Bi", "I", "Bi", "O", "O", "I", "Bi", "I", "Bi", "O", "O", "I", "Bi", "I", "Bi", "O", "O", "I", "Te", "Te", "Te", "Te", "Te", "Te", "Te", "Te", "Te", "Te", "Te", "Te", "Te", "Te", "Te", "Te", "Te", "V", "V", "V", "V", "V", "V", "V", "V", "V", "V", "V", "V", "V", "V", "V", "V", "V", "Te", "Te", "Te", "Te", "Te", "Te", "Te", "Te", "Te", "Te", "Te", "Te", "Te", "Te", "Te", "Te", "Te", "Te", "Te", "Te", "Te", "Te", "Te", "Te", "Te", "Te", "Te", "Te", "Te", "Te", "Te", "Te", "Te", "Te", "V", "V", "V", "V", "V", "V", "V", "V", "V", "V", "V", "V", "V", "V", "V", "V", "V", "Te", "Te", "Te", "Te", "Te", "Te", "Te", "Te", "Te", "Te", "Te", "Te", "Te", "Te", "Te", "Te", "Te"], "positions_A": [[-15.384, 8.252, 25.323], [-13.392, 10.25, 27.177], [-13.393, 10.242, 22.884], [-15.383, 10.247, 24.098], [-13.391, 8.258, 24.102], [-15.377, 8.273, 21.021], [-15.384, 12.238, 25.323], [-13.392, 14.232, 27.175], [-13.393, 14.228, 22.883], [-15.384, 14.228, 24.098], [-13.392, 12.241, 24.1], [-15.386, 12.236, 21.016], [-15.385, 16.224, 25.322], [-13.391, 18.214, 27.174], [-13.391, 18.214, 22.882], [-15.384, 18.211, 24.099], [-13.392, 16.223, 24.099], [-15.393, 16.201, 21.021], [-11.398, 8.254, 25.326], [-9.409, 10.248, 27.182], [-9.402, 10.241, 22.886], [-11.398, 10.247, 24.106], [-9.404, 8.254, 24.109], [-11.376, 8.258, 21.04], [-11.398, 12.237, 25.324], [-9.409, 14.234, 27.181], [-9.403, 14.224, 22.886], [-11.398, 14.234, 24.103], [-9.403, 12.242, 24.107], [-11.378, 12.259, 21.042], [-11.398, 16.22, 25.324], [-9.409, 18.219, 27.179], [-9.406, 18.209, 22.886], [-11.398, 18.218, 24.1], [-9.404, 16.227, 24.105], [-11.384, 16.251, 21.034], [-7.413, 8.251, 25.329], [-5.419, 10.241, 27.181], [-5.426, 10.251, 22.883], [-7.414, 10.245, 24.109], [-5.425, 8.247, 24.104], [-7.425, 8.253, 21.025], [-7.413, 12.238, 25.33], [-5.42, 14.227, 27.182], [-5.424, 14.234, 22.885], [-7.414, 14.229, 24.109], [-5.425, 12.233, 24.107], [-7.411, 12.233, 21.023], [-7.414, 16.224, 25.329], [-5.422, 18.214, 27.183], [-5.421, 18.214, 22.886], [-7.413, 18.214, 24.108], [-5.422, 16.22, 24.108], [-7.398, 16.217, 21.03], [-3.431, 8.255, 25.322], [-1.437, 10.243, 27.175], [-1.436, 10.246, 22.881], [-3.431, 10.242, 24.101], [-1.437, 8.252, 24.098], [-3.448, 8.228, 21.03], [-3.43, 12.237, 25.323], [-1.436, 14.226, 27.177], [-1.437, 14.233, 22.881], [-3.431, 14.228, 24.104], [-1.437, 12.234, 24.099], [-3.452, 12.222, 21.035], [-3.429, 16.219, 25.326], [-1.435, 18.209, 27.179], [-1.439, 18.22, 22.882], [-3.43, 18.214, 24.108], [-1.439, 16.217, 24.101], [-3.449, 16.218, 21.032], [0.585, 10.434, 17.222], [0.339, 6.91, 17.216], [0.092, 3.394, 17.211], [-0.154, -0.114, 17.213], [-2.66, 9.042, 17.227], [-2.905, 5.528, 17.226], [-3.153, 2.007, 17.226], [-5.719, 11.137, 17.299], [-5.942, 7.621, 17.278], [-6.17, 4.108, 17.253], [-6.403, 0.598, 17.235], [-9.038, 9.746, 17.302], [-9.259, 6.224, 17.312], [-9.481, 2.702, 17.311], [-12.348, 8.334, 17.229], [-12.58, 4.826, 17.255], [-12.803, 1.312, 17.282], [-1.492, 10.698, 15.501], [-1.742, 7.181, 15.494], [-1.995, 3.665, 15.492], [-2.244, 0.145, 15.491], [-4.77, 9.296, 15.557], [-5.001, 5.785, 15.535], [-5.235, 2.266, 15.515], [-7.819, 11.402, 15.596], [-8.053, 7.883, 15.598], [-8.289, 4.363, 15.592], [-8.523, 0.85, 15.578], [-11.101, 9.976, 15.545], [-11.332, 6.467, 15.568], [-11.569, 2.96, 15.586], [1.504, 8.574, 15.494], [1.283, 5.052, 15.504], [-14.867, 1.535, 15.522], [-0.555, 8.838, 13.801], [-0.784, 5.316, 13.808], [-1.01, 1.796, 13.822], [2.748, 10.231, 13.837], [-3.842, 7.448, 13.834], [-4.075, 3.931, 13.817], [-4.308, 0.408, 13.805], [-6.879, 9.545, 13.895], [-7.12, 6.032, 13.887], [-7.358, 2.52, 13.872], [-3.609, 10.962, 13.854], [-10.133, 8.12, 13.879], [-10.376, 4.61, 13.89], [-10.621, 1.102, 13.896], [-13.416, 6.713, 13.847], [-13.645, 3.196, 13.856], [-9.894, 11.633, 13.866], [0.703, 10.547, 10.48], [0.469, 7.031, 10.48], [0.234, 3.516, 10.48], [0.0, 0.0, 10.48], [-2.578, 9.141, 10.48], [-2.813, 5.625, 10.48], [-3.047, 2.109, 10.48], [-5.625, 11.25, 10.48], [-5.86, 7.734, 10.48], [-6.094, 4.219, 10.48], [-6.328, 0.703, 10.48], [-8.906, 9.844, 10.48], [-9.141, 6.328, 10.48], [-9.375, 2.813, 10.48], [-12.188, 8.438, 10.48], [-12.422, 4.922, 10.48], [-12.656, 1.406, 10.48], [-1.406, 10.782, 8.79], [-1.641, 7.266, 8.79], [-1.875, 3.75, 8.79], [-2.109, 0.234, 8.79], [-4.688, 9.375, 8.79], [-4.922, 5.86, 8.79], [-5.156, 2.344, 8.79], [-7.734, 11.485, 8.79], [-7.969, 7.969, 8.79], [-8.203, 4.453, 8.79], [-8.438, 0.938, 8.79], [-11.016, 10.078, 8.79], [-11.25, 6.563, 8.79], [-11.485, 3.047, 8.79], [1.641, 8.672, 8.79], [1.406, 5.156, 8.79], [-14.766, 1.641, 8.79], [-0.469, 8.906, 7.074], [-0.703, 5.391, 7.074], [-0.938, 1.875, 7.074], [2.813, 10.313, 7.074], [-3.75, 7.5, 7.074], [-3.984, 3.984, 7.074], [-4.219, 0.469, 7.074], [-6.797, 9.61, 7.074], [-7.031, 6.094, 7.074], [-7.266, 2.578, 7.074], [-3.516, 11.016, 7.074], [-10.078, 8.203, 7.074], [-10.313, 4.688, 7.074], [-10.547, 1.172, 7.074], [-13.36, 6.797, 7.074], [-13.594, 3.281, 7.074], [-9.844, 11.719, 7.074]]}}], "notes_on_the_results": {"notes": ["in the slab's own method the sheet's conduction edge lies at +0.07 eV from the Fermi level, so with 0.1 eV of smearing electrons enter that band and hold the Fermi level there; the electron barrier uses HSE06's edge with its spin–orbit shift, which lies at −0.16 eV from that one"]}, "run_times": ["starting structure from the learned potential PET-MAD (174 atoms): 47 s on 16 vCPUs (AMD EPYC).", "r²SCAN+rVV10 relaxation in our DFT code (174 atoms): 2,340 s on 60 vCPUs (AMD EPYC).", "r²SCAN+rVV10 single point in our DFT code (174 atoms): 626 s on 60 vCPUs (AMD EPYC).", "r²SCAN+rVV10 single points on the whole and its two parts in our DFT code (174 atoms): 455 s on 60 vCPUs (AMD EPYC).", "HSE06 run on the free sheet of BiOI for its spin–orbit shifts, without the coupling, started from r²SCAN, in our DFT code (6 atoms): 30 s on 16 vCPUs (Intel Xeon).", "HSE06 run on the free sheet of BiOI for its spin–orbit shifts, with the coupling, started from r²SCAN, in our DFT code (6 atoms): 369 s on 16 vCPUs (Intel Xeon)."]}